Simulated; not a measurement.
{"formula": "Lu2SiO5", "space_group": "C2/c", "property": "surface energy and band edges", "of": {"face": "(2 0 -1)", "termination": "O, with O at 0.95 Å beneath it as cut"}, "method": {"name": "r²SCAN on a slab, with HSE06 for the band edges that are marked so", "program": "dft", "known_error": "In our tests on ten faces, ionisation energies were on average 0.4 eV off in HSE06 and 0.8 in r²SCAN, and up to 1.1 and 1.7 too low (MgO), and seven faces' affinities 0.3 and 0.4 eV off on average, and up to 0.9 and 1.2; the surface energy is untested."}, "notes": ["The band edges are the crystal's own, and leave out the face's states in the gap.", "The cut isn't flat, but goes round some atoms.", "The cut breaks 13.7 Lu–O (2.16 to 2.33 Å) bonds per nm², for the two new faces together.", "The slab is bare and stoichiometric. A learned potential (PET-OMat) chose its cut and starting positions, from which r²SCAN relaxed it, with its middle held. A reconstruction may have been missed.", "The remaining notes are on the crystal's structure and ground state.", "The gap in r²SCAN is typically 20 to 30% too narrow, by our tests."], "caution": "Some of these results are doubtful; see the notes after them.", "values": {"surface_energy_J_per_m2": 1.2, "ionisation_energy_eV": 6.76, "electron_affinity_eV": 1.73, "ionisation_energy_hse06_eV": 7.63, "electron_affinity_hse06_eV": 1.38, "gap_at_face_eV": 4.55, "filled_surface_states_above_valence_top_eV": 0.11, "empty_surface_states_below_conduction_bottom_eV": 0.37, "tensile_surface_stress_averaged_over_directions_N_per_m": 2.2, "outer_atoms_move_out_from_slab_middle_A": {"O": -0.42}}, "structure": {"cell": {"a": 14.256, "b": 6.641, "c": 10.225, "beta": 122.16}, "sites": [["Lu", "8f", 0.0371, 0.2438, 0.4675], ["Lu", "8f", 0.1408, 0.1225, 0.8371], ["Si", "8f", 0.1823, 0.4076, 0.3067], ["O", "8f", 0.0177, 0.0969, 0.8976], ["O", "8f", 0.0889, 0.4918, 0.1367], ["O", "8f", 0.1203, 0.2108, 0.325], ["O", "8f", 0.2018, 0.1502, 0.6769], ["O", "8f", 0.202, 0.4281, 0.9367]], "relaxed_in": "r²SCAN", "starting_structure": "a measured one from the Crystallography Open Database", "slab": {"atoms": 96, "thickness_A": 21.0, "surface_cell": {"a": 6.64, "b": 9.42, "gamma": 69.4}}}, "ground_state": {"method": "r²SCAN", "program": "dft", "energy_above_hull_meV_per_atom": 0, "magnetic_order": "none"}, "notes_on_the_results": {"notes": ["Relaxing moves O atoms by up to 1.1 Å, so the values are of a face that has rearranged, and may no longer end as it was cut.", "The remaining notes are on the crystal's structure and ground state.", "An estimate puts this formula's other structure higher. It rests on a stored DFT result in the DFT code's r²SCAN."]}, "run_times": {"this_property": ["The learned potential PET-OMat, first guess at the structure, which DFT may not use (32 atoms): 8 s on 4 vCPUs (Intel Xeon).", "The learned potential PET-OMat, screening and relaxations of candidate slabs, 4 runs: from 2.6 min (at most 128 atoms, 1 face) to 13 min (at most 128 atoms, 13 faces) on 16 vCPUs, summing to 23 min.", "r²SCAN relaxation in a fixed cell, 8 runs (cell with vacuum): from 32 s (64 atoms, 9 k-points, 6 steps) to 2.4 min (160 atoms, 6 k-points, 6 steps) on 16 vCPUs, summing to 9.9 min.", "r²SCAN single point, 14 runs: from 11 s (32 atoms, 40 k-points) to 1.9 min (160 atoms, 8 k-points, cell with vacuum) on 16 vCPUs (AMD EPYC), summing to 9.1 min.", "r²SCAN single point (32 atoms, 36 k-points): 30 s on 4 vCPUs (AMD EPYC).", "r²SCAN single point with band energies, 4 runs (cell with vacuum): from 87 s (96 atoms, 12 k-points, bands at 20 k-points) to 3.7 min (160 atoms, 8 k-points, bands at 14 k-points) on 16 vCPUs (AMD EPYC), summing to 9.1 min.", "r²SCAN single point with band energies, 2 runs (32 atoms, bands at 1 k-point): 11 s (16 k-points) and 15 s (24 k-points) on 4 vCPUs (AMD EPYC).", "HSE06 single point (32 atoms, 16 k-points): 17 s on 16 vCPUs (AMD EPYC 9R45).", "HSE06 single point (96 atoms, 2 k-points, cell with vacuum): 59 min on 32 vCPUs (AMD EPYC).", "HSE06 single point, 3 runs (64 atoms, 4 k-points, cell with vacuum): 71 to 79 min each on 16 vCPUs (AMD EPYC), summing to 3.8 h.", "Together these used 106 vCPU-hours.", "These runs were for 4 cuts of its faces together."]}}